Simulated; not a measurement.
{"molecule": "HfCl2(OH)", "what": "How dichloro(hydroxo)hafnium ionises, takes up an electron and breaks into ions, in the gas", "formula": "HCl2HfO", "ligands": {"OH": "hydroxo"}, "about": "Each species is calculated as one molecule in vacuum, in its lowest form found. Molecules are chosen to fill series, and some have never been made.", "series": ["The ions of MCl2(OH), in the gas", "The ions of Hf(OH)X2, in the gas", "The ions of HfCl2X, in the gas", "The ions of HfClₙ(OH), in the gas", "The ions of HfCl₃₋ₙ(OH)ₙ, in the gas", "The ions of HfCl2(OH)ₙ, in the gas", "Ions by the loss of Cl from MCl2(OH), in the gas", "Ions by the loss of X from Hf(OH)X2, in the gas", "Ions by the loss of Cl from HfCl2X, in the gas", "Ions by the loss of Cl from HfClₙ(OH), in the gas", "Ions by the loss of Cl from HfCl₃₋ₙ(OH)ₙ, in the gas", "Ions by the loss of Cl from HfCl2(OH)ₙ, in the gas", "Ions by the loss of OH from MCl2(OH), in the gas", "Ions by the loss of OH from Hf(OH)X2, in the gas", "Ions by the loss of X from HfCl2X, in the gas", "Ions by the loss of OH from HfClₙ(OH), in the gas", "Ions by the loss of OH from HfCl₃₋ₙ(OH)ₙ, in the gas"], "method": {"program": "PySCF 2.15.1, with density fitting. Our own code converges most of its orbitals, by direct minimisation, moves the atoms, and does some of its sums in a faster order.", "structures": "Relaxed in ωB97X-D3(BJ) and def2-TZVP (def2-SVP on C and H past 12 atoms), with core potentials beyond Kr, and with diffuse s and p functions for an anion. Differences of its forces gave the harmonic vibrations. Hirshfeld's charges and spins rest on spherical, spin-restricted Hartree–Fock atoms in their ground configurations, with fractional fillings.", "search": "A neutral's shapes, conformers and spins were searched with the learned potential OrbMol-v2, and then with DFT. Each ion was relaxed in its likely spins, first in def2-SVP, from the neutral's structure, from forms that the potential proposed and, with up to 8 atoms, from stretched and bent ones. It's the lowest form that any start reached, even if its bonds changed. Other isomers weren't searched for, and may lie lower.", "energies": "Differences of single points on those structures, with all electrons and scalar relativity (X2C), in x2c-TZVPPall with diffuse s, p and d functions (on H, x2c-TZVPall with a diffuse s). Each electronic state is the lowest found in ωB97X-D3(BJ), and the other methods start from it. Open shells are unrestricted, and so is a singlet where that was found to lower it. The main method is ωB97M-V, whose VV10 term is added after convergence, and B2GP-PLYP is a double hybrid. Each species has the spin that is lowest in ωB97M-V, unless all three other functionals put another lower. PBE0, and r²SCAN more so, tend to spread a hole or an extra electron too widely, which makes such ions too stable. An anion counts only if it holds its electron, in ωB97M-V and at its own structure, since the energy of one that doesn't depends on the basis.", "CCSD(T)": "On BHandHLYP's determinant of the same state, in x2c-QZVPPall with diffuse s to f functions (on H, x2c-TZVPPall with diffuse s and p). The empty orbitals are cut to the natural ones with fillings over about 10⁻⁴, and MP2 adds the rest. The valence is correlated, with the outer core of groups 1 to 12 and the filled d shell of groups 13 and 14. It isn't extrapolated to a complete basis.", "shared_terms": "Every method's value includes the same spin–orbit shift, from two-component X2C with Boettger's screening, in a split-valence basis, with 30% exact and 70% non-collinear Slater exchange, whose spin part is scaled where a transition metal's spin would otherwise change. In tests that scaling itself lowered a state by up to 0.14 eV (2% of an ionisation energy), and which states had it isn't recorded. The shift can also miss much of a degenerate level's lowering, which matters most in small radicals of heavy metals. Adiabatic values and thresholds are for 0 K, with the same unscaled zero-point energies. Vertical ones have none. An affinity is positive where the anion lies below the neutral.", "neutrals_whose_search_was_refined_in_PBE0-D3(BJ)_in_dft": ["HfCl2(OH)", "HfCl2", "OH"]}, "checks_against_measurements": ["On 24 measured vertical ionisation energies of transition metals' compounds (d⁰ and d¹⁰ halides and oxides, metallocenes and two carbonyls), ωB97M-V is off by a mean of 0.22 eV (2.3%), which passes the limit of 5% that was set beforehand, as do its trends. It had no case like this one, so this counts as unchecked.", "On 23 measured adiabatic ionisation energies of transition metals' compounds (small oxides, carbonyls, Cp compounds and three monofluorides), ωB97M-V is off by a mean of 0.22 eV (2.9%), which passes the limit of 5% that was set beforehand, as do its trends. It had no case like this one, so this counts as unchecked.", "On 36 measured adiabatic electron affinities of transition metals' compounds (mostly oxides and carbonyls, with only two halides), ωB97M-V is off by a mean of 0.20 eV (9.8%), which passes the limit of 12% that was set beforehand, as do its trends. It had no case like this one, so this counts as unchecked.", "On 14 measured vertical detachment energies (two thirds of them of metal halides' closed-shell anions), ωB97M-V is off by a mean of 0.13 eV (2.7%), but that is too few to judge. It gave no value for 1 more. Its mean signed error is -2.0%, and its largest is 0.22 eV. Its differences between related molecules are 17% off, and 5 of the 5 that are clearly not zero have the right sign. The other methods' mean errors are PBE0-D3(BJ) 11.1% on 14, r²SCAN-D4 15.0% on 14, B2GP-PLYP-D3(BJ) 5.4% on 14, CCSD(T) 1.2% on 14.", "On 16 measured thresholds of dissociative ionisation (of halomethanes, three hydrides and three carbonyls), ωB97M-V is off by a mean of 0.25 eV (2.1%), which passes the limit of 3% that was set beforehand, as do its trends. It had no case like this one, so this counts as unchecked.", "Vertical affinities and the other thresholds have no check of their own."], "check_of_the_search": "120 of these molecules, of up to 25 atoms, were drawn at random and calculated again from other starts, with twice the search. Of 63 main-group ones, 59 kept their ionisation energies and adiabatic affinity within 0.05 eV (about 0.5% of an ionisation energy), and in 1 a value changed by over 0.2 eV or only one search found the ion. Of 57 with a transition metal, 54 kept their ionisation energies and adiabatic affinity within 0.05 eV (about 0.5% of an ionisation energy), and in none a value changed by over 0.2 eV or only one search found the ion.", "check_in_a_second_code": "Psi4 1.11 repeated ωB97M-V's single points for 56 small molecules drawn at random, from its own first guess and with no search for the electronic state. Of 99 adiabatic ionisation energies and affinities, 88 agree within 0.02 eV (about 0.2% of an ionisation energy, or 1% of an affinity), and 9 differ by over 0.1 eV. In 8 of those Psi4's total energies are the higher, as they would be if it stopped in a higher state. The median difference is 0.3 meV. ", "doubts": ["Some of these results are doubtful; see the notes after them."], "ionisation": {"vertical_ionisation_energy": {"eV": {"ωB97M-V": 7.58, "PBE0-D3(BJ)": 7.64, "r²SCAN-D4": 7.69, "B2GP-PLYP-D3(BJ)": 7.58, "CCSD(T)": 7.58}, "agreement": "They agree on its sign, and span 0.11 eV (1% of ωB97M-V's).", "of_which_eV": {"spin–orbit": 0.01}}, "adiabatic_ionisation_energy": {"eV": {"ωB97M-V": 7.33, "PBE0-D3(BJ)": 7.33, "r²SCAN-D4": 7.36, "B2GP-PLYP-D3(BJ)": 7.34, "CCSD(T)": 7.37}, "agreement": "They agree on its sign, and span 0.04 eV (1% of ωB97M-V's).", "of_which_eV": {"zero-point": 0.03, "spin–orbit": -0.02}}, "the_ion's_relaxation_from_the_neutral's_structure_in_ωB97M-V_eV": -0.25, "the_orbital_that_is_emptied_in_ωB97M-V": {"percent_on": {"Hf 5d": 59, "Hf 6s": 34, "beyond the free atoms' filled and partly filled shells": 7}, "rms_radius_Å": 1.6, "without_that_electron_it_is_a": "singlet"}}, "attachment": {"vertical_electron_affinity": {"eV": {"ωB97M-V": 0.93, "PBE0-D3(BJ)": 0.84, "r²SCAN-D4": 0.75, "B2GP-PLYP-D3(BJ)": 0.96, "CCSD(T)": 1.05}, "agreement": "They agree on its sign, and span 0.30 eV (32% of ωB97M-V's).", "of_which_eV": {"spin–orbit": 0.01}}, "adiabatic_electron_affinity": {"eV": {"ωB97M-V": 1.05, "PBE0-D3(BJ)": 0.96, "r²SCAN-D4": 0.88, "B2GP-PLYP-D3(BJ)": 1.06, "CCSD(T)": 1.17}, "agreement": "They agree on its sign, and span 0.29 eV (28% of ωB97M-V's).", "of_which_eV": {"zero-point": 0.03, "spin–orbit": -0.01}}, "anion's_vertical_detachment_energy": {"eV": {"ωB97M-V": 1.35, "PBE0-D3(BJ)": 1.25, "r²SCAN-D4": 1.16, "B2GP-PLYP-D3(BJ)": 1.36, "CCSD(T)": 1.46}, "agreement": "They agree on its sign, and span 0.30 eV (22% of ωB97M-V's).", "of_which_eV": {"spin–orbit": 0.01}}, "the_ion's_relaxation_from_the_neutral's_structure_in_ωB97M-V_eV": -0.11, "the_extra_electron's_orbital_in_the_relaxed_anion_in_ωB97M-V": {"percent_on": {"Hf 5d": 46, "Hf 6s": 45, "beyond the free atoms' filled and partly filled shells": 6}, "rms_radius_Å": 2.1, "without_that_electron_it_is_a": "doublet"}}, "breaking": {"a_threshold_is": "The least energy that an electron has to bring, for two parts at rest in their lowest forms. An ion can appear later than that, since no barrier or rate of breaking is calculated, and attachment happens only at the molecule's resonances, which aren't calculated either. A negative threshold means that the step gives out energy. To break a bond into neutrals or an ion pair, an electron usually has to excite the molecule first, which can take several eV more than the energy given. Only the breaks that are listed were calculated, and another, such as one within a ligand or the loss of H2 or HX, may need less.", "breaks": [{"parts": [{"species": "HfCl(OH)", "name": "chloro(hydroxo)hafnium", "spins": {"HfCl(OH)": "singlet", "HfCl(OH)⁺": "doublet", "HfCl(OH)⁻": "doublet"}, "in_ωB97M-V_eV": {"adiabatic ionisation energy": 7.18, "adiabatic electron affinity": 0.69}}, {"species": "Cl", "name": "chlorine atom", "spins": {"Cl": "doublet", "Cl⁺": "triplet", "Cl⁻": "singlet"}, "in_ωB97M-V_eV": {"adiabatic ionisation energy": 12.99, "adiabatic electron affinity": 3.59}}], "thresholds": [{"bond dissociation energy at 0 K": "HfCl2(OH) → HfCl(OH) + Cl", "eV": {"ωB97M-V": 5.04, "PBE0-D3(BJ)": 5.31, "r²SCAN-D4": 5.43, "B2GP-PLYP-D3(BJ)": 5.14, "CCSD(T)": 4.99}, "agreement": "They agree on its sign, and span 0.44 eV (9% of ωB97M-V's).", "of_which_eV": {"zero-point": -0.02, "spin–orbit": -0.07}}, {"dissociative ionisation": "e⁻ + HfCl2(OH) → HfCl(OH)⁺ + Cl + 2 e⁻", "eV": {"ωB97M-V": 12.22, "PBE0-D3(BJ)": 12.15, "r²SCAN-D4": 12.28, "B2GP-PLYP-D3(BJ)": 12.19, "CCSD(T)": 12.22}, "agreement": "They agree on its sign, and span 0.13 eV (1% of ωB97M-V's).", "of_which_eV": {"zero-point": -0.01, "spin–orbit": -0.04}, "dissociation_energy_of_HfCl2(OH)⁺_into_these_in_ωB97M-V_eV": 4.88}, {"dissociative ionisation": "e⁻ + HfCl2(OH) → HfCl(OH) + Cl⁺ + 2 e⁻", "eV": {"ωB97M-V": 18.03, "PBE0-D3(BJ)": 18.28, "r²SCAN-D4": 18.46, "B2GP-PLYP-D3(BJ)": 18.02, "CCSD(T)": 17.89}, "agreement": "They agree on its sign, and span 0.57 eV (3% of ωB97M-V's).", "of_which_eV": {"zero-point": -0.02, "spin–orbit": -0.04}, "dissociation_energy_of_HfCl2(OH)⁺_into_these_in_ωB97M-V_eV": 10.69}, {"dissociative attachment": "e⁻ + HfCl2(OH) → HfCl(OH)⁻ + Cl", "eV": {"ωB97M-V": 4.35, "PBE0-D3(BJ)": 4.46, "r²SCAN-D4": 4.66, "B2GP-PLYP-D3(BJ)": 4.39, "CCSD(T)": 4.27}, "agreement": "They agree on its sign, and span 0.39 eV (9% of ωB97M-V's).", "of_which_eV": {"zero-point": -0.05, "spin–orbit": -0.12}, "dissociation_energy_of_HfCl2(OH)⁻_into_these_in_ωB97M-V_eV": 5.39}, {"dissociative attachment": "e⁻ + HfCl2(OH) → HfCl(OH) + Cl⁻", "eV": {"ωB97M-V": 1.45, "PBE0-D3(BJ)": 1.79, "r²SCAN-D4": 1.86, "B2GP-PLYP-D3(BJ)": 1.63, "CCSD(T)": 1.47}, "agreement": "They agree on its sign, and span 0.41 eV (28% of ωB97M-V's).", "of_which_eV": {"zero-point": -0.02, "spin–orbit": -0.03}, "dissociation_energy_of_HfCl2(OH)⁻_into_these_in_ωB97M-V_eV": 2.5}, {"ion pair": "e⁻ + HfCl2(OH) → HfCl(OH)⁺ + Cl⁻ + e⁻", "eV": {"ωB97M-V": 8.63, "PBE0-D3(BJ)": 8.63, "r²SCAN-D4": 8.7, "B2GP-PLYP-D3(BJ)": 8.68, "CCSD(T)": 8.7}, "agreement": "They agree on its sign, and span 0.07 eV (1% of ωB97M-V's).", "of_which_eV": {"zero-point": -0.01, "spin–orbit": 0.0}}]}, {"parts": [{"species": "HfCl2", "name": "hafnium dichloride", "spins": {"HfCl2": "singlet", "HfCl2⁺": "doublet", "HfCl2⁻": "doublet"}, "in_ωB97M-V_eV": {"adiabatic ionisation energy": 7.66, "adiabatic electron affinity": 1.25}}, {"species": "OH", "name": "hydroxyl radical", "spins": {"OH": "doublet", "OH⁺": "triplet", "OH⁻": "singlet"}, "in_ωB97M-V_eV": {"adiabatic ionisation energy": 12.98, "adiabatic electron affinity": 1.7}}], "thresholds": [{"bond dissociation energy at 0 K": "HfCl2(OH) → HfCl2 + OH", "eV": {"ωB97M-V": 5.54, "PBE0-D3(BJ)": 5.65, "r²SCAN-D4": 5.82, "B2GP-PLYP-D3(BJ)": 5.73, "CCSD(T)": 5.65}, "agreement": "They agree on its sign, and span 0.28 eV (5% of ωB97M-V's).", "of_which_eV": {"zero-point": -0.12, "spin–orbit": -0.02}}, {"dissociative ionisation": "e⁻ + HfCl2(OH) → HfCl2⁺ + OH + 2 e⁻", "eV": {"ωB97M-V": 13.21, "PBE0-D3(BJ)": 13.05, "r²SCAN-D4": 13.16, "B2GP-PLYP-D3(BJ)": 13.19, "CCSD(T)": 13.27}, "agreement": "They agree on its sign, and span 0.22 eV (2% of ωB97M-V's).", "of_which_eV": {"zero-point": -0.1, "spin–orbit": 0.02}, "dissociation_energy_of_HfCl2(OH)⁺_into_these_in_ωB97M-V_eV": 5.87}, {"dissociative ionisation": "e⁻ + HfCl2(OH) → HfCl2 + OH⁺ + 2 e⁻", "eV": {"ωB97M-V": 18.52, "PBE0-D3(BJ)": 18.61, "r²SCAN-D4": 18.81, "B2GP-PLYP-D3(BJ)": 18.66, "CCSD(T)": 18.58}, "agreement": "They agree on its sign, and span 0.29 eV (2% of ωB97M-V's).", "of_which_eV": {"zero-point": -0.16, "spin–orbit": -0.02}, "dissociation_energy_of_HfCl2(OH)⁺_into_these_in_ωB97M-V_eV": 11.19}, {"dissociative attachment": "e⁻ + HfCl2(OH) → HfCl2⁻ + OH", "eV": {"ωB97M-V": 4.29, "PBE0-D3(BJ)": 4.37, "r²SCAN-D4": 4.58, "B2GP-PLYP-D3(BJ)": 4.38, "CCSD(T)": 4.31}, "agreement": "They agree on its sign, and span 0.29 eV (7% of ωB97M-V's).", "of_which_eV": {"zero-point": -0.12, "spin–orbit": -0.07}, "dissociation_energy_of_HfCl2(OH)⁻_into_these_in_ωB97M-V_eV": 5.34}, {"dissociative attachment": "e⁻ + HfCl2(OH) → HfCl2 + OH⁻", "eV": {"ωB97M-V": 3.84, "PBE0-D3(BJ)": 4.07, "r²SCAN-D4": 4.2, "B2GP-PLYP-D3(BJ)": 3.99, "CCSD(T)": 3.87}, "agreement": "They agree on its sign, and span 0.36 eV (9% of ωB97M-V's).", "of_which_eV": {"zero-point": -0.11, "spin–orbit": -0.02}, "dissociation_energy_of_HfCl2(OH)⁻_into_these_in_ωB97M-V_eV": 4.89}, {"ion pair": "e⁻ + HfCl2(OH) → HfCl2⁺ + OH⁻ + e⁻", "eV": {"ωB97M-V": 11.5, "PBE0-D3(BJ)": 11.48, "r²SCAN-D4": 11.55, "B2GP-PLYP-D3(BJ)": 11.45, "CCSD(T)": 11.49}, "agreement": "They agree on its sign, and span 0.10 eV (1% of ωB97M-V's).", "of_which_eV": {"zero-point": -0.1, "spin–orbit": 0.03}}]}], "notes": ["In ωB97M-V the lowest dissociative ionisation here is e⁻ + HfCl2(OH) → HfCl(OH)⁺ + Cl + 2 e⁻, at 12.22 eV. It's the lowest in the other methods too.", "In ωB97M-V the lowest dissociative attachment here is e⁻ + HfCl2(OH) → HfCl(OH) + Cl⁻, at 1.45 eV. It's the lowest in the other methods too."]}, "structures": [{"species": "HfCl2(OH)", "spin": "doublet", "⟨S²⟩_in_ωB97M-V": 0.75, "in_ωB97X-D3(BJ)": {"parts": [{"part": "Hf", "count": 1, "Hirshfeld_charge_e": 0.62, "Hirshfeld_spin": 0.95}, {"part": "Cl", "count": 2, "distances_Å": {"Hf–Cl": 2.347}, "Hirshfeld_charge_e": -0.22, "Hirshfeld_spin": 0.02}, {"part": "OH", "count": 1, "distances_Å": {"Hf–O": 1.899}, "Hirshfeld_charge_e": -0.17, "Hirshfeld_spin": 0.01}], "angles_degrees": {"Cl–Hf–Cl": [122], "Cl–Hf–O": [119]}, "zero_point_energy_eV": 0.396, "harmonic_wavenumbers_cm⁻¹": "54 84 130 270 365 370 387 718 4009", "atoms_Å": "Hf 0.000 0.000 0.000; Cl 2.116 -0.594 -0.824; Cl -1.987 -0.644 -1.069; O -0.109 1.039 1.586; H -0.160 1.559 2.384"}}, {"species": "HfCl2(OH)⁺", "spin": "singlet", "starts_relaxed": {"by the learned potential": 26, "by DFT": 7}, "in_ωB97X-D3(BJ)": {"parts": [{"part": "Hf", "count": 1, "Hirshfeld_charge_e": 1.17}, {"part": "Cl", "count": 2, "distances_Å": {"Hf–Cl": 2.27}, "Hirshfeld_charge_e": -0.06}, {"part": "OH", "count": 1, "distances_Å": {"Hf–O": 1.849}, "Hirshfeld_charge_e": -0.06}], "angles_degrees": {"Cl–Hf–Cl": [112], "Cl–Hf–O": [112]}, "zero_point_energy_eV": 0.425, "harmonic_wavenumbers_cm⁻¹": "83 117 158 385 439 446 533 807 3882", "atoms_Å": "Hf 0.000 0.000 0.000; Cl 1.934 -1.136 -0.354; Cl -1.819 -1.237 -0.561; O -0.114 0.647 1.729; H -0.167 0.818 2.675"}}, {"species": "HfCl2(OH)⁻", "spin": "singlet", "spins_relaxed": ["singlet", "triplet"], "starts_relaxed": {"by the learned potential": 44, "by DFT": 14}, "in_ωB97X-D3(BJ)": {"parts": [{"part": "Hf", "count": 1, "Hirshfeld_charge_e": 0.01}, {"part": "Cl", "count": 2, "distances_Å": {"Hf–Cl": 2.406}, "Hirshfeld_charge_e": -0.35}, {"part": "OH", "count": 1, "distances_Å": {"Hf–O": 1.96}, "Hirshfeld_charge_e": -0.31}], "angles_degrees": {"Cl–Hf–Cl": [129], "Cl–Hf–O": [115]}, "zero_point_energy_eV": 0.364, "harmonic_wavenumbers_cm⁻¹": "57 77 116 291 303 314 327 619 3762", "atoms_Å": "Hf 0.000 0.000 0.000; Cl 2.176 -0.847 -0.580; Cl -2.110 -0.387 -1.089; O -0.026 1.343 1.427; H -0.174 0.973 2.310"}}], "notes_on_the_results": {"doubts": ["In the reference determinant of CCSD(T), HfCl2 is a mixture of spins (⟨S²⟩ is 0.51, against 0.00 for a pure singlet), which makes CCSD(T) and B2GP-PLYP-D3(BJ) less sure."]}, "run_times": ["ωB97X-D3(BJ) relaxations of a neutral species, with its vibrations, and its single points in four functionals and with spin–orbit coupling, and its ions at that structure, its Hartree–Fock orbitals and its dipole in small fields, in PySCF, 5 runs (1 to 5 atoms): 20 to 671 s each on 4 vCPUs (AMD EPYC).", "CCSD(T) in a quadruple-zeta basis, in PySCF, 6 runs (5 atoms): 60 to 551 s each on 16 vCPUs (AMD EPYC).", "search over the ions' shapes, conformers and spins, with the learned potential OrbMol-v2, 3 runs (3 to 5 atoms): 21 to 42 s each on 4 vCPUs (AMD EPYC).", "ωB97X-D3(BJ) relaxations of a cation, with its vibrations, and its single points in four functionals and with spin–orbit coupling, in PySCF, 5 runs (1 to 5 atoms): 14 to 466 s each on 4 vCPUs (AMD EPYC).", "ωB97X-D3(BJ) relaxations of an anion, with its vibrations, and its single points in four functionals and with spin–orbit coupling, in PySCF, 5 runs (1 to 5 atoms): 13 to 763 s each on 4 vCPUs (AMD EPYC).", "search over shapes, conformers and spins, with the learned potential OrbMol-v2 (4 atoms): 20 s on 4 vCPUs (AMD EPYC).", "CCSD(T) in a quadruple-zeta basis, in PySCF, 6 runs (3 to 4 atoms): 120 to 742 s each on 8 vCPUs (AMD EPYC, Intel Xeon).", "CCSD(T) in a quadruple-zeta basis, in PySCF, 6 runs (1 to 2 atoms): 6 to 10 s each on 4 vCPUs (AMD EPYC)."]}